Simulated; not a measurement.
{"material": "amorphous SiO₂/largely crystalline HfO₂ with an oxide layer of 75% Sn and 25% Mg", "family": "dipole layers between amorphous silica and largely crystalline hafnia", "design": {"dopant": "Sn", "codopant": "Mg", "share": 25}, "added_cations_1e14_per_cm2": {"Mg": 1.81, "Sn": 5.44}, "method": "Learned potentials made this structure. NEP89 quenched the two films, and PET-MAD relaxed them, and then, with every mass set to 25 u, melted the middle of the stack at 5000 K, held it at 3200 K for 4.5 ps, cooled it to 1400 K in 9 ps and then to 100 K, and relaxed it. r²SCAN at 500 eV (PAW, Γ point, dipole correction) then relaxed it for up to 12 steps, towards 0.12 eV/Å. Atoms tagged 0 stayed where the potentials put them, and those tagged 2 moved as one body. The undoped stacks' and crystalline oxides' values were calculated beforehand in the DFT code, with the same PAW files. A threshold shift is the vacuum step of a blank, which is the same stack with a layer of HfO₂, less this stack's.", "check_against_measurements": "This method missed its check: for six elements, differences between mean shifts were 0.32 V off, where 0.25 was allowed and predicting no change gives 0.44. That supports a large change's direction, and not its size. The other quantities are unchecked. No measured shift was compared for Sn.", "limits": "There is no silicon channel, gate metal or fixed charge, and the layer was put at the interface by hand. The potentials have no explicit long-range electrostatics. PET-MAD's energies favour large dipoles more than r²SCAN's do, so it probably exaggerates differences between layers. The slab's free faces can set its gap. The melt's height is fixed by an assumed volume for each oxide, which the added thickness mostly repeats.", "note": "This is one small glass. Its step scatters from glass to glass by 0.6 to 1.2 V, depending on the layer, so only the mean of many is a prediction. A state's shares are as the DFT code divides it among the atoms, and another division would give other shares.", "zero_of_the_shifts": "The blank only adds HfO₂ to HfO₂, which should shift nothing, yet its vacuum step lies 0.26 ± 0.05 V from that of the stack with no layer, for an unknown cause. So the zero of these shifts is unsure by about that much, and those from the blank were mostly more negative than the measured ones. This layer's mean shift is negative from the blank and positive from the stack with no layer, so the calculation doesn't show which way it moves a threshold.", "threshold_shift_of_all_cells_V": {"mean": -0.098, "standard_error": 0.077, "cells": 116, "mean_from_the_stack_with_no_layer": 0.179}, "r2SCAN": {"vacuum_step_hafnia_less_silica_eV": -2.152, "slab_gap_eV": 2.733, "highest_filled_state_shares": {"Si": 0.01, "O": 0.94, "Hf": 0.05, "Sn": 0.0, "Mg": 0.01}, "lowest_empty_state_shares": {"Si": 0.04, "O": 0.55, "Hf": 0.07, "Sn": 0.34, "Mg": 0.01}, "threshold_shift_V": -0.153, "largest_force_left_eV_per_angstrom": 0.069, "dopants": {"Mg": {"effective_coordination_number": 4.99, "oxygen_bond_angstrom": 2.1, "share_of_its_oxygens_on_Si": 0.18, "share_of_its_oxygens_on_Hf": 0.73}, "Sn": {"effective_coordination_number": 5.08, "oxygen_bond_angstrom": 2.04, "share_of_its_oxygens_on_Si": 0.52, "share_of_its_oxygens_on_Hf": 0.59}}, "Si_O_Si_bridges": 40, "oxygens_on_one_Si": 16, "O_O_bonds": 0}, "structure_from_the_learned_potentials": {"cell_angstrom": [10.5, 10.5, 29.0], "elements": "Si O Si Si Si O O Si O O Si O O O O O Si O Si O O O O Si O Si Si O O O O Si O O O Si Si Si O O O Si Si Si Si O Si O O O O O O Si O O Si O O O O O O O O O Si O O Si O O Hf Hf O O O O Hf O Hf O O O O O O O Hf O O O O Hf Hf O O O Hf Hf O O Hf Hf O O O Hf O O O O O O O Hf Hf O Hf O O O O O O O O Hf O Hf O Hf Hf O O Hf O Hf O Hf O Hf Hf O Sn O Mg Sn O O O Sn O O Sn O O Sn O Sn O O O O O Mg", "tags": "0001010000011000011101010110001101000011101101101010110000110100111010112122212111221112112122221221222122112211222122111122111212112112212211111111111111111111111111", "positions_angstrom": [[4.517, 4.554, 6.173], [3.075, 4.313, 6.867], [4.161, 9.939, 6.191], [5.966, 8.283, 11.472], [8.043, 7.101, 6.256], [4.04, 0.705, 10.294], [4.951, 3.144, 5.517], [3.866, 0.668, 8.671], [1.1, 3.578, 8.534], [8.564, 9.489, 8.622], [5.426, 1.963, 6.534], [9.669, 8.781, 10.934], [7.758, 2.64, 12.202], [9.339, 2.092, 8.262], [1.422, 2.11, 6.426], [8.844, 5.83, 5.66], [1.598, 0.598, 7.007], [5.494, 4.936, 18.14], [3.691, 1.459, 11.739], [6.107, 9.363, 12.655], [9.036, 8.365, 6.318], [6.015, 6.719, 12.041], [6.899, 2.22, 7.1], [0.131, 5.34, 13.115], [2.257, 0.732, 8.485], [4.854, 6.395, 10.893], [8.372, 9.427, 10.198], [7.51, 6.721, 7.754], [4.508, 1.939, 7.888], [8.569, 0.456, 6.365], [2.558, 0.903, 12.773], [9.881, 8.062, 12.358], [5.689, 4.797, 7.28], [4.078, 4.523, 16.192], [2.621, 10.382, 5.971], [6.006, 6.187, 8.053], [9.541, 4.578, 6.375], [8.461, 1.982, 6.88], [4.519, 8.015, 10.728], [3.614, 5.531, 11.352], [3.86, 8.13, 16.84], [9.264, 9.726, 7.155], [3.072, 4.32, 12.258], [3.618, 3.458, 15.029], [1.624, 3.633, 6.98], [0.636, 8.667, 13.175], [1.146, 8.997, 14.663], [5.227, 0.574, 5.719], [5.606, 5.868, 9.575], [0.638, 4.596, 6.116], [9.865, 2.241, 15.26], [5.017, 7.252, 7.332], [7.091, 8.454, 10.356], [4.154, 8.512, 15.35], [9.304, 4.631, 8.009], [4.519, 5.859, 5.182], [5.155, 7.275, 5.705], [0.322, 10.137, 7.199], [7.716, 0.24, 14.193], [3.176, 2.981, 11.375], [6.736, 7.377, 5.321], [10.34, 1.769, 12.403], [4.384, 8.617, 5.284], [4.37, 9.854, 7.83], [10.272, 6.512, 12.082], [9.709, 3.499, 10.475], [9.311, 2.93, 11.955], [8.979, 3.137, 5.858], [7.691, 9.406, 16.248], [10.008, 3.449, 8.894], [1.552, 4.689, 12.702], [9.513, 4.153, 13.052], [3.743, 2.853, 22.297], [1.956, 6.433, 19.684], [8.986, 1.442, 21.812], [3.745, 1.481, 23.772], [1.996, 3.971, 21.995], [3.746, 0.085, 19.987], [0.244, 2.856, 22.293], [7.105, 2.548, 20.054], [5.464, 1.129, 19.737], [7.536, 5.215, 19.427], [5.492, 1.442, 21.811], [3.741, 6.74, 23.743], [9.066, 2.756, 18.247], [0.154, 7.811, 20.221], [7.318, 0.028, 19.686], [1.998, 9.228, 21.983], [5.627, 6.384, 19.643], [0.666, 0.033, 15.007], [7.244, 4.301, 23.816], [9.736, 5.035, 17.097], [3.74, 4.298, 23.818], [0.247, 8.111, 22.264], [5.492, 5.449, 23.381], [8.992, 3.968, 22.001], [9.083, 7.72, 18.038], [3.749, 9.537, 23.802], [8.996, 0.186, 23.389], [7.057, 8.653, 14.463], [5.491, 3.969, 22.006], [0.246, 4.301, 23.81], [7.246, 8.107, 22.268], [3.662, 3.915, 18.42], [0.243, 6.741, 23.735], [5.489, 6.696, 21.789], [3.784, 2.634, 20.117], [9.058, 6.539, 19.748], [5.501, 9.225, 21.986], [1.996, 6.7, 21.785], [1.998, 2.603, 18.16], [0.147, 5.285, 19.791], [7.241, 1.483, 23.773], [0.248, 9.538, 23.802], [0.246, 1.482, 23.763], [9.09, 1.222, 19.665], [3.748, 8.108, 22.265], [7.241, 6.741, 23.744], [7.146, 3.522, 18.148], [3.958, 7.821, 20.043], [7.201, 4.364, 16.225], [9.241, 10.463, 17.875], [8.988, 6.697, 21.786], [7.25, 9.538, 23.807], [7.275, 7.816, 20.091], [7.704, 6.882, 15.488], [0.223, 0.131, 19.974], [1.995, 5.449, 23.374], [6.143, 7.367, 17.861], [7.241, 2.855, 22.298], [0.277, 2.638, 20.139], [7.396, 9.051, 18.271], [8.993, 5.449, 23.376], [1.843, 7.867, 18.414], [8.578, 8.188, 13.301], [5.499, 0.187, 23.39], [1.999, 1.444, 21.81], [0.366, 3.847, 18.392], [8.996, 9.226, 21.984], [1.999, 0.187, 23.388], [2.755, 8.738, 14.581], [1.966, 1.203, 19.669], [3.453, 9.099, 18.511], [5.122, 1.51, 12.488], [9.588, 6.809, 16.213], [7.986, 0.34, 10.843], [0.332, 9.187, 18.545], [5.924, 5.931, 16.292], [0.383, 8.24, 15.889], [3.796, 5.342, 19.874], [4.407, 2.059, 15.244], [1.07, 1.683, 13.937], [2.014, 5.09, 18.115], [5.172, 9.803, 15.186], [5.5, 0.947, 16.372], [7.303, 1.687, 16.673], [5.276, 2.35, 18.032], [6.946, 0.873, 12.423], [10.379, 5.705, 14.674], [8.888, 0.646, 15.939], [5.42, 10.179, 17.998], [2.029, 3.063, 15.007], [3.974, 4.164, 13.601], [2.008, 10.389, 18.109], [5.245, 7.335, 14.857], [9.067, 4.049, 15.289]]}, "structure_after_r2SCAN": {"cell_angstrom": [10.5, 10.5, 29.0], "elements": "Si O Si Si Si O O Si O O Si O O O O O Si O Si O O O O Si O Si Si O O O O Si O O O Si Si Si O O O Si Si Si Si O Si O O O O O O Si O O Si O O O O O O O O O Si O O Si O O Hf Hf O O O O Hf O Hf O O O O O O O Hf O O O O Hf Hf O O O Hf Hf O O Hf Hf O O O Hf O O O O O O O Hf Hf O Hf O O O O O O O O Hf O Hf O Hf Hf O O Hf O Hf O Hf O Hf Hf O Sn O Mg Sn O O O Sn O O Sn O O Sn O Sn O O O O O Mg", "tags": "0001010000011000011101010110001101000011101101101010110000110100111010112122212111221112112122221221222122112211222122111122111212112112212211111111111111111111111111", "positions_angstrom": [[4.517, 4.554, 6.173], [3.075, 4.313, 6.867], [4.161, 9.939, 6.191], [6.36, 8.264, 11.544], [8.043, 7.101, 6.256], [4.106, 0.733, 10.266], [4.951, 3.144, 5.517], [3.866, 0.668, 8.671], [1.1, 3.578, 8.534], [8.564, 9.489, 8.622], [5.426, 1.963, 6.534], [10.132, 9.004, 10.842], [8.05, 2.722, 12.358], [9.339, 2.092, 8.262], [1.422, 2.11, 6.426], [8.844, 5.83, 5.66], [1.598, 0.598, 7.007], [6.117, 5.145, 18.045], [3.982, 1.592, 11.654], [6.516, 9.387, 12.694], [9.036, 8.365, 6.318], [6.184, 6.703, 12.071], [6.899, 2.22, 7.1], [0.483, 5.486, 13.003], [2.257, 0.732, 8.485], [5.02, 6.548, 10.897], [8.69, 9.458, 10.214], [7.51, 6.721, 7.754], [4.508, 1.939, 7.888], [8.569, 0.456, 6.365], [2.886, 1.128, 12.762], [10.414, 8.259, 12.25], [5.689, 4.797, 7.28], [4.681, 4.744, 16.063], [2.621, 10.382, 5.971], [6.006, 6.187, 8.053], [9.541, 4.578, 6.375], [8.461, 1.982, 6.88], [4.937, 8.192, 10.711], [3.686, 5.801, 11.342], [4.431, 8.304, 16.733], [9.264, 9.726, 7.155], [3.367, 4.458, 12.175], [4.19, 3.651, 14.921], [1.624, 3.633, 6.98], [1.207, 8.828, 13.049], [1.68, 9.209, 14.54], [5.227, 0.574, 5.719], [5.666, 5.895, 9.587], [0.638, 4.596, 6.116], [10.388, 2.489, 15.203], [5.017, 7.252, 7.332], [7.64, 8.289, 10.603], [4.711, 8.748, 15.257], [9.304, 4.631, 8.009], [4.519, 5.859, 5.182], [5.155, 7.275, 5.705], [0.322, 10.137, 7.199], [8.175, 0.394, 14.145], [3.569, 3.146, 11.271], [6.736, 7.377, 5.321], [10.693, 2.024, 12.416], [4.384, 8.617, 5.284], [4.37, 9.854, 7.83], [10.772, 6.691, 11.968], [9.767, 3.571, 10.468], [9.558, 3.087, 11.998], [8.979, 3.137, 5.858], [8.389, 9.541, 16.157], [10.008, 3.449, 8.894], [1.814, 4.612, 12.671], [9.748, 4.414, 12.977], [4.423, 3.046, 22.184], [2.583, 6.62, 19.583], [9.666, 1.635, 21.699], [4.425, 1.674, 23.658], [2.676, 4.164, 21.882], [4.412, 0.285, 19.893], [0.924, 3.05, 22.18], [7.741, 2.75, 19.931], [6.126, 1.323, 19.632], [8.177, 5.414, 19.327], [6.172, 1.636, 21.698], [4.421, 6.934, 23.629], [9.714, 2.956, 18.152], [0.802, 7.997, 20.104], [7.987, 0.227, 19.585], [2.678, 9.421, 21.87], [6.267, 6.59, 19.549], [1.057, 0.212, 14.88], [7.924, 4.494, 23.703], [10.312, 5.244, 17.027], [4.42, 4.492, 23.704], [0.927, 8.304, 22.15], [6.172, 5.642, 23.268], [9.672, 4.161, 21.888], [9.721, 7.913, 17.927], [4.429, 9.73, 23.688], [9.676, 0.38, 23.276], [7.626, 8.812, 14.427], [6.171, 4.162, 21.892], [0.926, 4.494, 23.697], [7.926, 8.301, 22.154], [4.296, 4.125, 18.329], [0.923, 6.934, 23.622], [6.169, 6.889, 21.676], [4.458, 2.836, 20.008], [9.712, 6.727, 19.637], [6.181, 9.419, 21.873], [2.676, 6.894, 21.672], [2.654, 2.806, 18.054], [0.788, 5.466, 19.682], [7.921, 1.676, 23.66], [0.928, 9.732, 23.688], [0.926, 1.675, 23.649], [9.765, 1.406, 19.547], [4.428, 8.302, 22.152], [7.921, 6.934, 23.631], [7.807, 3.734, 18.058], [4.666, 8.033, 19.938], [7.742, 4.546, 16.126], [9.906, 10.668, 17.767], [9.668, 6.89, 21.673], [7.93, 9.731, 23.694], [7.941, 8.016, 19.978], [8.253, 7.036, 15.408], [0.902, 0.32, 19.857], [2.675, 5.642, 23.261], [6.755, 7.574, 17.756], [7.921, 3.048, 22.185], [0.947, 2.83, 20.016], [8.026, 9.246, 18.177], [9.673, 5.642, 23.263], [2.513, 8.087, 18.358], [9.147, 8.377, 13.248], [6.179, 0.38, 23.277], [2.679, 1.638, 21.697], [1.008, 4.044, 18.269], [9.676, 9.419, 21.871], [2.679, 0.38, 23.274], [3.307, 9.05, 14.507], [2.637, 1.402, 19.554], [4.131, 9.299, 18.413], [5.448, 1.558, 12.307], [10.15, 7.002, 16.112], [8.216, 0.366, 10.82], [1.002, 9.397, 18.418], [6.471, 6.119, 16.198], [1.001, 8.378, 15.765], [4.43, 5.547, 19.781], [5.146, 2.343, 15.055], [1.489, 1.97, 13.912], [2.649, 5.297, 18.008], [5.742, 10.032, 15.16], [6.11, 1.2, 16.274], [7.937, 1.851, 16.603], [5.894, 2.554, 17.91], [7.262, 0.944, 12.42], [10.851, 5.876, 14.564], [9.492, 0.806, 15.826], [6.083, 10.385, 17.894], [2.639, 3.157, 15.046], [4.342, 4.375, 13.469], [2.702, 10.603, 17.982], [5.807, 7.557, 14.78], [9.504, 4.261, 15.172]]}, "run_times": ["melt and quench of 2 cells with the learned potential PET-MAD, 64 runs (166 atoms): 2,126 to 6,181 s each on 4 vCPUs (AMD EPYC, Intel Xeon).", "r²SCAN relaxation, 127 runs (166 atoms): 137 to 1,280 s each on 16 vCPUs (AMD EPYC, Intel Xeon).", "HSE06 single point, 4 runs (166 atoms): 487 to 764 s each on 16 vCPUs (AMD EPYC, Intel Xeon)."]}